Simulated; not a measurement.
{"formula": "Cu2InF8", "space_group": "I422", "property": "magnetic ground state among collinear orders", "method": {"name": "r²SCAN", "program": "dft", "known_error": "On oxides and halides that come out as metals without a U in our tests, it told rightly whether a magnet has a net moment or is an antiferromagnet in 25 of 44, and gave moments to 32 of 38 that have no magnetic order. Its competing phases and elements may have used any of our builds. Put on one zero, their energies agreed within 0.13 meV per atom in nine of ten, but about one magnetic run in fifty ended in another state."}, "notes": ["The moments are spins alone, and a site's is that within a sphere whose radius is about 0.4 of its atom's shortest bond.", "The polarisation is averaged over about 0.1 eV.", "Without a U, r²SCAN can turn an insulating oxide or halide with moments into a metal.", "r²SCAN can give a metal moments that are too large, or that the real one lacks, and can choose the wrong order."], "caution": "Some of these results are doubtful; see the notes after them.", "values": {"magnetic_order": "ferromagnetic", "kind_of_order_is_decided_in_this_method": true, "net_moment_μB_per_formula_unit": 1.0, "magnetisation_T": 0.086, "site_moments_μB": {"Cu": 0.4}, "spin_polarisation_at_fermi_level_percent": 100, "whole_band_gap_of_the_insulating_spin_eV": 1.74, "list_of_orders": [{"order": "parallel spins", "energy_meV_per_magnetic_atom": 0}, {"order": "spins opposed in all of the Cu–Cu pairs at 3.72 Å, all at 4.89 Å and none at 5.26 Å", "energy_meV_per_magnetic_atom": 4.8}, {"order": "spins opposed in half of the Cu–Cu pairs at 3.72 Å, none at 4.89 Å and half at 5.26 Å", "energy_meV_per_magnetic_atom": 7.6}, {"order": "spins opposed in half of the Cu–Cu pairs at 3.72 Å, half at 4.89 Å and half at 5.26 Å", "energy_meV_per_magnetic_atom": 9.9}]}, "structure": {"cell": {"a": 5.256, "c": 9.776}, "sites": [["Cu", "4d", 0, 0.5, 0.25], ["In", "2a", 0, 0, 0], ["F", "16k", 0.1618, 0.3088, 0.8785]], "relaxed_in": "r²SCAN", "starting_structure": "a calculated one from the Alexandria database"}, "ground_state": {"method": "r²SCAN", "program": "dft", "energy_above_hull_meV_per_atom": 93}, "notes_on_the_results": {"notes": ["By their coarse meshes of k-points, the list's energies can be several meV off.", "This is the lowest state found from ten collinear starts. The list's distances and energies, per Cu, are from rougher runs with fewer k-points, on the structure relaxed from parallel spins. With the full k-points, and relaxed only where that promised a gain, the best other state lies 4.0 meV per Cu higher. The list leaves out further states, from +17.8 up.", "The ground state's Fermi level lies about 0.3 eV above a gap of about 0.3 eV, with 1 electron between them for every 11 atoms, and about 0.3 eV below a gap of about 0.8 eV, with 1 hole between them for every 11 atoms. It is a half-metal, with its gap in the minority spin."]}}